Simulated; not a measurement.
{"formula": "Au2CuAl", "space_group": "I-4m2", "property": "plasma frequency and Fermi velocity", "method": {"name": "r²SCAN", "program": "The DFT code and BoltzTraP2 26.3.1", "known_error": "In our tests on 28 metals, its plasma frequencies missed the measured ones by 13% in the median and were mostly too high, most of all in the magnets Fe and FeSn, at 1.7 and 2.6 times the measured."}, "notes": ["BoltzTraP2 interpolated the bands from 301 irreducible k-points. The sums over the Fermi surface are at 300 K, without spin–orbit coupling. The plasma frequency is Drude's, unscreened. All electrons are taken to have one mean free path λ, which isn't calculated. Correlations that make electrons heavier are left out."], "structure": {"cell": {"a": 3.818, "c": 8.312}, "sites": [["Au", "2a", 0, 0, 0], ["Au", "2c", 0, 0.5, 0.25], ["Cu", "2b", 0, 0, 0.5], ["Al", "2d", 0, 0.5, 0.75]], "relaxed_in": "r²SCAN", "starting_structure": "a calculated one from the Alexandria database"}, "values": {"plasma_frequency_eV": 6.77, "rms_fermi_velocity_1e5_m_per_s": 10.7, "resistivity_times_mean_free_path_1e-16_ohm_m2": 11.9, "lowest_plasma_frequency_eV": 5.58, "highest_plasma_frequency_eV": 7.29, "resistivity_times_mean_free_path_along_best_axis_1e-16_ohm_m2": 10.6, "resistivity_times_mean_free_path_along_worst_axis_1e-16_ohm_m2": 15.6}, "ground_state": {"method": "r²SCAN", "program": "dft", "energy_above_hull_meV_per_atom": 18, "magnetic_order": "none"}, "notes_on_the_results": {"notes": ["The plasma frequency is 7.29 eV in the ab plane and 5.58 along c, with a root mean square of 6.77. On their own k-mesh, these sums have 0.23 states per eV and atom at the Fermi level.", "The resistivity times λ is 10.6 × 10⁻¹⁶ Ω m² in the ab plane and 15.6 along c, with a harmonic mean of 11.9.", "The remaining notes are on the crystal's structure and ground state.", "The crystal lies 18 meV per atom above another structure of this formula, one from the Materials Project in space group Fm-3m."]}, "run_times": {"this_property": ["r²SCAN single point with band energies, 3 runs (4 atoms, 800 k-points): from 13 s (bands at 114 k-points) to 20 s (bands at 320 k-points) on 4 vCPUs (AMD EPYC), summing to 51 s.", "BoltzTraP2, band interpolation and Boltzmann transport, 2 runs (4 atoms, 3 bands): 8 s (114 irreducible k-points) and 8 s (301 irreducible k-points) on 4 vCPUs (Intel Xeon).", "Together these used 4.5 vCPU-minutes."]}}